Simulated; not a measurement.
{"formula": "Ca2CoAgN", "space_group": "P4/mmm", "property": "magnetic moments under pressure", "method": {"name": "r²SCAN, from cells of slightly less and more volume with the shape and atoms relaxed, at 0 K", "program": "dft", "known_error": "In our tests of r²SCAN on three strongly magnetic metals, the net moment's fall with pressure was within 12% of the measured one in two of them, but three times too small in YFe₂, and in 29 crystals whose d ln m/d ln V was 1 or more, another meta-GGA found no magnetic order in half, and typically differed by a factor of two in the rest."}, "notes": ["The remaining notes are on the crystal's structure and ground state.", "r²SCAN can give a metal moments that are too large, or that the real one lacks, and can choose the wrong order.", "r²SCAN puts the magnetic metals Cr, Fe and Co too low in energy beside many of their compounds, so this crystal's energy above the hull may be too high."], "values": {"log_moment_slope_with_log_volume": 1.17, "hydrostatic_bulk_modulus_GPa": 71.4}, "structure": {"cell": {"a": 5.062, "c": 3.553}, "sites": [["Ca", "2e", 0, 0.5, 0.5], ["Co", "1a", 0, 0, 0], ["Ag", "1c", 0.5, 0.5, 0], ["N", "1b", 0, 0, 0.5]], "relaxed_in": "r²SCAN", "starting_structure": "a calculated one from the Alexandria database"}, "ground_state": {"method": "r²SCAN", "program": "dft", "energy_above_hull_meV_per_atom": 57, "magnetic_order": "antiferromagnetic"}, "notes_on_the_results": {"notes": ["With 2% less and more volume (steps of 0.02 in ln V), and the shape and atoms relaxed, in the same magnetic order, the pressure changes by +1.49 and −1.37 GPa, which is a bulk modulus of 71.4 GPa. Each 1% of volume changes a by 0.42% and c by 0.17%.", "The integral of the spin density's size, which is 0.32 μB per atom, changes by −2.45% when squeezed and by +2.23% when stretched, so d ln m/d ln V is 1.17."]}, "run_times": {"this_property": ["r²SCAN relaxation in a fixed cell, 5 runs (10 atoms, 490 k-points, spin-polarised, 1 step): 10 to 14 s each on 16 vCPUs (AMD EPYC), summing to 57 s."]}}